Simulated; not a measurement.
{"formula": "BaLaCoTaO6", "space_group": "Cm", "property": "electric field gradients and quadrupole couplings", "method": {"name": "r²SCAN+U (U = 2.3 eV on Co)", "program": "dft", "known_error": "In our tests on 74 crystals, none a known magnet or with a U, 83 quadrupole couplings lay typically 10% from the measured ones, but small ones can be far off, and in four salts with nearly degenerate d orbitals Fe's Mössbauer splittings were mostly 1.6 to 3 times too large."}, "notes": ["The gradients are for atoms at rest. Vzz is the tensor's principal value of largest size. A coupling is the size of eQVzz/h, for the isotope's tabulated quadrupole moment Q (Stone, IAEA, INDC(NDS)-0833, 2021). A site's number counts its element's sites in the structure's order.", "Spin–orbit coupling is left out, which can move the gradients at and beside Ta. In our tests it moved some heavy elements' by next to nothing, and Bi's in Bi₂Se₃ by over half.", "The gradients are those of the magnetic state, whose order, uneven filling of the orbitals or slight distortion can give a site a gradient or an asymmetry that the structure's symmetry forbids. Where it makes a site's atoms differ, the largest is given. An NQR line leaves out the hyperfine field of that order, which would split it.", "The remaining notes are on the crystal's structure and ground state.", "In our tests on oxides, the gap in r²SCAN with a U missed measured ones by 0.5 eV on average, and was about as often too wide as too narrow.", "r²SCAN+U can choose the wrong magnetic order, or give one to a crystal that really has none."], "caution": "Some of these results are doubtful; see the notes after them.", "structure": {"cell": {"a": 9.898, "b": 5.73, "c": 5.745, "beta": 125.54}, "sites": [["Ba", "2a", 0, 0, 0], ["La", "2a", 0.497, 0, 0.513], ["Co", "2a", 0.7491, 0, 0.2506], ["Ta", "2a", 0.2483, 0, 0.7487], ["O", "2a", 0.0082, 0, 0.4622], ["O", "2a", 0.4906, 0, 0.083], ["O", "4b", 0.214, 0.2571, 0.9405], ["O", "4b", 0.2894, 0.2292, 0.5338]], "relaxed_in": "r²SCAN+U (U = 2.3 eV on Co)", "starting_structure": "a calculated one from the Alexandria database"}, "values": {"sites": {"Ba": {"Vzz_1e21_V_per_m2": -6.4, "asymmetry": 0.66, "isotope": "137Ba", "quadrupole_coupling_size_MHz": 36.5, "highest_NQR_line_MHz": 19.5}, "La": {"Vzz_1e21_V_per_m2": -7.32, "asymmetry": 0.32, "isotope": "139La", "quadrupole_coupling_size_MHz": 36.5, "highest_NQR_line_MHz": 7.73}, "Co": {"Vzz_1e21_V_per_m2": 9.95, "asymmetry": 0.04, "Vzz_axis": "at 57° to its shortest bond (to O)", "isotope": "59Co", "quadrupole_coupling_size_MHz": 101, "highest_NQR_line_MHz": 21.7}, "Ta": {"Vzz_1e21_V_per_m2": -3.51, "asymmetry": 0.4, "isotope": "181Ta", "quadrupole_coupling_size_MHz": 269, "highest_NQR_line_MHz": 56.7}, "O1": {"Vzz_1e21_V_per_m2": -2.53, "asymmetry": 0.09, "isotope": "17O", "quadrupole_coupling_size_MHz": 1.57, "highest_NQR_line_MHz": 0.469}, "O2": {"Vzz_1e21_V_per_m2": 2.26, "asymmetry": 0.7, "isotope": "17O", "quadrupole_coupling_size_MHz": 1.4, "highest_NQR_line_MHz": 0.388}, "O3": {"Vzz_1e21_V_per_m2": -2.18, "asymmetry": 0.8, "isotope": "17O", "quadrupole_coupling_size_MHz": 1.35, "highest_NQR_line_MHz": 0.368}, "O4": {"Vzz_1e21_V_per_m2": -2.38, "asymmetry": 0.84, "isotope": "17O", "quadrupole_coupling_size_MHz": 1.47, "highest_NQR_line_MHz": 0.4}}}, "ground_state": {"method": "r²SCAN+U", "program": "dft", "energy_above_hull_meV_per_atom": 30, "magnetic_order": "antiferromagnetic"}, "notes_on_the_results": {"notes": ["By Löwdin's projections, Co's d orbitals hold 7.21 electrons, and dxy + dx²−y² − (dxz + dyz)/2 − dz² is +0.39, with z along the axis of Vzz. These counts move charge from anions to cations, so they compare only between sites with like neighbours, and to about 0.03 electron. A positive imbalance makes Vzz more positive, but uneven p orbitals, which aren't counted, often outweigh it.", "Where the asymmetry is near 1, Vzz's sign and axis say little.", "The remaining notes are on the crystal's structure and ground state.", "The electrons with a U may settle in several states, and this is the lowest that a search found in this cell."]}, "run_times": {"this_property": ["r²SCAN+U single point with electric field gradients (20 atoms, 192 k-points, spin-polarised): 53 s on 16 vCPUs (AMD EPYC).", "r²SCAN+U single point (20 atoms, 192 k-points, spin-polarised): 71 s on 16 vCPUs (AMD EPYC).", "Together these used 33 vCPU-minutes."]}}